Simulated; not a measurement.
{"formula": "TiTa(PO4)3", "space_group": "R3c", "property": "infrared spectrum", "method": {"name": "r²SCAN, from the harmonic vibrations at Γ and the Born charges", "program": "dft", "known_error": "In our tests of r²SCAN on 200 measured infrared and Raman lines of 41 crystals, half of the frequencies were within 1.6% and nine in ten within 7%, soft ones worst, but no intensity was compared with a measurement."}, "notes": ["By symmetry, the optical modes are 16A1 + 33E, seen in both Raman and infrared spectra; and 17A2, seen in neither.", "Only a few kinds of bond are examined in naming a mode's motion, so it may also stretch others.", "The lines are at their harmonic, transverse frequencies. Stability away from Γ wasn't calculated. Intensities are areas, averaged over directions and for a mole of the formula as it's written. A relative one has the largest as 100, and is null where symmetry forbids the line. Brackets give the direction of the field that is absorbed. Only the main shares of the kinetic energy are given.", "The values leave out spin–orbit coupling.", "The remaining notes are on the crystal's structure and ground state.", "In a wide-gap oxide of Ti, V, Nb, Ta, Mo or W, the gap in r²SCAN is typically 0 to 15% below the measured edge of absorption, by our tests."], "structure": {"cell": {"a": 8.615, "c": 22.071}, "sites": [["Ti", "6a", 0, 0, 0.002], ["Ta", "6a", 0, 0, 0.2195], ["P", "18b", 0.0071, 0.2853, 0.1095], ["O", "18b", 0.0341, 0.1984, 0.054], ["O", "18b", 0.0286, 0.2011, 0.7679], ["O", "18b", 0.1656, 0.4698, 0.8327], ["O", "18b", 0.1692, 0.4693, 0.1195]], "relaxed_in": "r²SCAN", "starting_structure": "a calculated one from the Materials Project"}, "values": {"infrared_active_lines": 49, "strongest_line_cm-1": 945, "its_intensity_km_per_mol": 5761, "total_intensity_km_per_mol": 28365, "highest_polar_longitudinal_frequency_cm-1": 1270, "lines": [{"frequency_cm-1": 41, "symmetry": "A2", "relative_intensity": null, "raman_active": false, "kinetic_energy": "O 97%", "motion": "turns PO₄ groups"}, {"frequency_cm-1": 41, "symmetry": "E (⊥ c)", "relative_intensity": 0, "raman_active": true, "kinetic_energy": "O 90%", "motion": "turns PO₄ groups"}, {"frequency_cm-1": 114, "symmetry": "E (⊥ c)", "relative_intensity": 0, "raman_active": true, "kinetic_energy": "O 85%", "motion": "turns PO₄ groups"}, {"frequency_cm-1": 122, "symmetry": "A1 (∥ c)", "relative_intensity": 0, "raman_active": true, "kinetic_energy": "O 58%, Ta 24%, Ti 15%"}, {"frequency_cm-1": 132, "symmetry": "E (⊥ c)", "relative_intensity": 0, "raman_active": true, "kinetic_energy": "O 84%", "motion": "turns PO₄ groups"}, {"frequency_cm-1": 137, "symmetry": "A2", "relative_intensity": null, "raman_active": false, "kinetic_energy": "Ta 59%, O 19%, P 15%"}, {"frequency_cm-1": 140, "symmetry": "E (⊥ c)", "relative_intensity": 0, "raman_active": true, "kinetic_energy": "Ta 52%, O 22%, P 16%"}, {"frequency_cm-1": 152, "symmetry": "E (⊥ c)", "relative_intensity": 0, "raman_active": true, "kinetic_energy": "O 55%, P 22%, Ta 20%", "motion": "shifts PO₄ groups"}, {"frequency_cm-1": 153, "symmetry": "A1 (∥ c)", "relative_intensity": 0, "raman_active": true, "kinetic_energy": "O 67%, P 20%", "motion": "shifts PO₄ groups"}, {"frequency_cm-1": 164, "symmetry": "A1 (∥ c)", "relative_intensity": 0, "raman_active": true, "kinetic_energy": "O 76%"}, {"frequency_cm-1": 180, "symmetry": "A2", "relative_intensity": null, "raman_active": false, "kinetic_energy": "O 84%", "motion": "turns PO₄ groups"}, {"frequency_cm-1": 183, "symmetry": "A1 (∥ c)", "relative_intensity": 0, "raman_active": true, "kinetic_energy": "O 85%", "motion": "turns PO₄ groups"}, {"frequency_cm-1": 185, "symmetry": "E (⊥ c)", "relative_intensity": 0, "raman_active": true, "kinetic_energy": "O 47%, Ti 23%, P 19%"}, {"frequency_cm-1": 208, "symmetry": "A2", "relative_intensity": null, "raman_active": false, "kinetic_energy": "O 78%", "motion": "shifts PO₄ groups"}, {"frequency_cm-1": 212, "symmetry": "E (⊥ c)", "relative_intensity": 0, "raman_active": true, "kinetic_energy": "O 83%", "motion": "turns PO₄ groups"}, {"frequency_cm-1": 231, "symmetry": "E (⊥ c)", "relative_intensity": 3, "raman_active": true, "kinetic_energy": "O 78%"}, {"frequency_cm-1": 248, "symmetry": "E (⊥ c)", "relative_intensity": 1, "raman_active": true, "kinetic_energy": "O 72%, Ta 24%", "motion": "turns PO₄ groups"}, {"frequency_cm-1": 251, "symmetry": "A2", "relative_intensity": null, "raman_active": false, "kinetic_energy": "O 69%, Ta 20%"}, {"frequency_cm-1": 269, "symmetry": "E (⊥ c)", "relative_intensity": 4, "raman_active": true, "kinetic_energy": "O 88%", "motion": "turns PO₄ groups"}, {"frequency_cm-1": 270, "symmetry": "A1 (∥ c)", "relative_intensity": 17, "raman_active": true, "kinetic_energy": "O 69%"}, {"frequency_cm-1": 278, "symmetry": "E (⊥ c)", "relative_intensity": 10, "raman_active": true, "kinetic_energy": "O 80%"}, {"frequency_cm-1": 289, "symmetry": "A2", "relative_intensity": null, "raman_active": false, "kinetic_energy": "O 74%, Ti 19%"}, {"frequency_cm-1": 307, "symmetry": "E (⊥ c)", "relative_intensity": 37, "raman_active": true, "kinetic_energy": "O 77%"}, {"frequency_cm-1": 308, "symmetry": "A1 (∥ c)", "relative_intensity": 8, "raman_active": true, "kinetic_energy": "O 68%, Ti 29%"}, {"frequency_cm-1": 319, "symmetry": "E (⊥ c)", "relative_intensity": 0, "raman_active": true, "kinetic_energy": "O 89%"}, {"frequency_cm-1": 320, "symmetry": "A2", "relative_intensity": null, "raman_active": false, "kinetic_energy": "O 56%, Ti 32%"}, {"frequency_cm-1": 324, "symmetry": "A1 (∥ c)", "relative_intensity": 19, "raman_active": true, "kinetic_energy": "O 91%", "motion": "turns PO₄ groups"}, {"frequency_cm-1": 330, "symmetry": "E (⊥ c)", "relative_intensity": 40, "raman_active": true, "kinetic_energy": "Ti 53%, O 42%"}, {"frequency_cm-1": 357, "symmetry": "E (⊥ c)", "relative_intensity": 1, "raman_active": true, "kinetic_energy": "O 84%"}, {"frequency_cm-1": 377, "symmetry": "E (⊥ c)", "relative_intensity": 0, "raman_active": true, "kinetic_energy": "O 94%", "motion": "bends PO₄ groups"}, {"frequency_cm-1": 382, "symmetry": "A2", "relative_intensity": null, "raman_active": false, "kinetic_energy": "O 85%", "motion": "shifts PO₄ groups"}, {"frequency_cm-1": 410, "symmetry": "E (⊥ c)", "relative_intensity": 0, "raman_active": true, "kinetic_energy": "O 98%", "motion": "bends PO₄ groups"}, {"frequency_cm-1": 416, "symmetry": "A1 (∥ c)", "relative_intensity": 0, "raman_active": true, "kinetic_energy": "O 95%", "motion": "bends PO₄ groups"}, {"frequency_cm-1": 421, "symmetry": "E (⊥ c)", "relative_intensity": 0, "raman_active": true, "kinetic_energy": "O 89%", "motion": "bends PO₄ groups"}, {"frequency_cm-1": 440, "symmetry": "A1 (∥ c)", "relative_intensity": 0, "raman_active": true, "kinetic_energy": "O 98%", "motion": "bends PO₄ groups"}, {"frequency_cm-1": 443, "symmetry": "E (⊥ c)", "relative_intensity": 0, "raman_active": true, "kinetic_energy": "O 92%", "motion": "bends PO₄ groups"}, {"frequency_cm-1": 447, "symmetry": "A2", "relative_intensity": null, "raman_active": false, "kinetic_energy": "O 94%", "motion": "bends PO₄ groups"}, {"frequency_cm-1": 456, "symmetry": "A2", "relative_intensity": null, "raman_active": false, "kinetic_energy": "O 74%, Ti 20%", "motion": "bends PO₄ groups"}, {"frequency_cm-1": 544, "symmetry": "E (⊥ c)", "relative_intensity": 0, "raman_active": true, "kinetic_energy": "O 55%, P 43%", "motion": "bends PO₄ groups"}, {"frequency_cm-1": 563, "symmetry": "A1 (∥ c)", "relative_intensity": 0, "raman_active": true, "kinetic_energy": "O 45%, P 44%", "motion": "bends PO₄ groups"}, {"frequency_cm-1": 564, "symmetry": "A2", "relative_intensity": null, "raman_active": false, "kinetic_energy": "O 58%, P 42%", "motion": "bends PO₄ groups"}, {"frequency_cm-1": 565, "symmetry": "E (⊥ c)", "relative_intensity": 0, "raman_active": true, "kinetic_energy": "P 53%, O 45%", "motion": "bends PO₄ groups"}, {"frequency_cm-1": 582, "symmetry": "E (⊥ c)", "relative_intensity": 0, "raman_active": true, "kinetic_energy": "O 50%, P 42%", "motion": "bends PO₄ groups"}, {"frequency_cm-1": 591, "symmetry": "A2", "relative_intensity": null, "raman_active": false, "kinetic_energy": "P 51%, O 49%", "motion": "bends PO₄ groups"}, {"frequency_cm-1": 595, "symmetry": "E (⊥ c)", "relative_intensity": 1, "raman_active": true, "kinetic_energy": "O 57%, P 32%", "motion": "bends PO₄ groups"}, {"frequency_cm-1": 600, "symmetry": "A1 (∥ c)", "relative_intensity": 0, "raman_active": true, "kinetic_energy": "O 57%, P 32%", "motion": "bends PO₄ groups"}, {"frequency_cm-1": 629, "symmetry": "A1 (∥ c)", "relative_intensity": 5, "raman_active": true, "kinetic_energy": "O 58%, P 42%", "motion": "bends PO₄ groups"}, {"frequency_cm-1": 631, "symmetry": "E (⊥ c)", "relative_intensity": 0, "raman_active": true, "kinetic_energy": "O 61%, P 36%", "motion": "bends PO₄ groups"}, {"frequency_cm-1": 659, "symmetry": "E (⊥ c)", "relative_intensity": 0, "raman_active": true, "kinetic_energy": "O 63%, P 29%", "motion": "bends PO₄ groups"}, {"frequency_cm-1": 663, "symmetry": "A2", "relative_intensity": null, "raman_active": false, "kinetic_energy": "O 65%, P 26%", "motion": "bends PO₄ groups"}, {"frequency_cm-1": 945, "symmetry": "E (⊥ c)", "relative_intensity": 100, "raman_active": true, "kinetic_energy": "O 65%, P 35%", "motion": "stretches P–O antisymmetrically"}, {"frequency_cm-1": 954, "symmetry": "A1 (∥ c)", "relative_intensity": 51, "raman_active": true, "kinetic_energy": "O 65%, P 34%", "motion": "stretches P–O antisymmetrically"}, {"frequency_cm-1": 963, "symmetry": "E (⊥ c)", "relative_intensity": 16, "raman_active": true, "kinetic_energy": "O 72%, P 28%", "motion": "stretches P–O antisymmetrically"}, {"frequency_cm-1": 1003, "symmetry": "E (⊥ c)", "relative_intensity": 46, "raman_active": true, "kinetic_energy": "O 68%, P 32%", "motion": "stretches P–O antisymmetrically"}, {"frequency_cm-1": 1010, "symmetry": "A2", "relative_intensity": null, "raman_active": false, "kinetic_energy": "O 64%, P 35%", "motion": "stretches P–O antisymmetrically"}, {"frequency_cm-1": 1017, "symmetry": "E (⊥ c)", "relative_intensity": 7, "raman_active": true, "kinetic_energy": "O 64%, P 36%", "motion": "stretches P–O antisymmetrically"}, {"frequency_cm-1": 1052, "symmetry": "E (⊥ c)", "relative_intensity": 0, "raman_active": true, "kinetic_energy": "O 63%, P 37%", "motion": "stretches P–O antisymmetrically"}, {"frequency_cm-1": 1055, "symmetry": "E (⊥ c)", "relative_intensity": 69, "raman_active": true, "kinetic_energy": "O 60%, P 39%", "motion": "stretches P–O antisymmetrically"}, {"frequency_cm-1": 1059, "symmetry": "A1 (∥ c)", "relative_intensity": 45, "raman_active": true, "kinetic_energy": "O 58%, P 41%", "motion": "stretches P–O antisymmetrically"}, {"frequency_cm-1": 1094, "symmetry": "E (⊥ c)", "relative_intensity": 2, "raman_active": true, "kinetic_energy": "O 98%", "motion": "stretches P–O symmetrically"}, {"frequency_cm-1": 1097, "symmetry": "A2", "relative_intensity": null, "raman_active": false, "kinetic_energy": "O 96%", "motion": "stretches P–O symmetrically"}, {"frequency_cm-1": 1097, "symmetry": "E (⊥ c)", "relative_intensity": 0, "raman_active": true, "kinetic_energy": "O 94%", "motion": "stretches P–O"}, {"frequency_cm-1": 1129, "symmetry": "A1 (∥ c)", "relative_intensity": 0, "raman_active": true, "kinetic_energy": "O 100%", "motion": "stretches P–O symmetrically"}, {"frequency_cm-1": 1227, "symmetry": "A2", "relative_intensity": null, "raman_active": false, "kinetic_energy": "O 72%, P 28%", "motion": "stretches P–O antisymmetrically"}, {"frequency_cm-1": 1239, "symmetry": "A1 (∥ c)", "relative_intensity": 5, "raman_active": true, "kinetic_energy": "O 71%, P 29%", "motion": "stretches P–O antisymmetrically"}, {"frequency_cm-1": 1279, "symmetry": "A2", "relative_intensity": null, "raman_active": false, "kinetic_energy": "O 65%, P 35%", "motion": "stretches P–O antisymmetrically"}]}, "ground_state": {"method": "r²SCAN", "program": "dft", "energy_above_hull_meV_per_atom": 0, "magnetic_order": "none"}, "notes_on_the_results": {"notes": ["The Born charges, as means over directions and each element's atoms, are 6.13 for Ti, 6.97 for Ta, 4.91 for P and −2.32 for O. A line's dipole needn't follow from the mean Born charges, since their principal values run from 3.61 to 5.73 for P and from −5.15 to −0.99 for O."]}, "run_times": {"this_property": ["r²SCAN DFPT Γ-point phonons, permittivity and Born charges with their ground state (34 atoms, 25 k-points, further k-points of its own for the field's response): 2.6 min on 16 vCPUs (Intel Xeon)."]}}